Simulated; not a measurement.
{"formula": "PbS", "space_group": "P2_1/m", "property": "effective masses", "method": {"name": "r²SCAN+rVV10 without spin–orbit coupling or phonons, as the bare bands' conductivity masses, averaged over each edge's carriers at 300 K", "program": "The DFT code and BoltzTraP2 26.3.1", "known_error": "In our tests against HSE06 with spin–orbit coupling, r²SCAN's mean masses were 8% off for the electrons of 12 semiconductors and 13% off for the holes of nine, which were mostly too light."}, "notes": ["A carrier's mass is the harmonic mean over directions.", "The distance to the next band is the least at one k-point, among the states within 0.1 eV of the edge.", "Spin–orbit coupling on its heavy atoms can change the masses markedly.", "Coordinates of k are in the reciprocal axes of the conventional cell."], "caution": "The crystal's structure or ground state is in some doubt; see the notes after the results.", "structure": {"cell": {"a": 5.869, "b": 3.979, "c": 9.98, "beta": 88.99}, "sites": [["Pb", "2e", 0.2372, 0.25, 0.1182], ["Pb", "2e", 0.7607, 0.25, 0.394], ["S", "2e", 0.0674, 0.25, 0.8452], ["S", "2e", 0.2476, 0.25, 0.4156]], "relaxed_in": "r²SCAN+rVV10", "starting_structure": "a calculated one from the Open Quantum Materials Database"}, "values": {"electron_mass_mₑ": 0.28, "electron_masses_by_direction_mₑ": {"along b": 0.19, "at 23° from the normal to the bc plane": 0.25, "at 7° from [101]": 0.68}, "electron_density_of_states_mass_mₑ": 0.31, "effective_density_of_conduction_states_at_300_K_per_cm3": 4.3e+18, "conduction_bottom_at": "zone-boundary point k = (0.5, 0, 0)", "distance_to_the_next_conduction_band_eV": 0.72, "hole_mass_mₑ": 0.35, "hole_masses_by_direction_mₑ": {"at 22° from the normal to the bc plane": 0.2, "at 8° from [101]": 0.38, "along b": 1.1}, "hole_density_of_states_mass_mₑ": 0.67, "effective_density_of_valence_states_at_300_K_per_cm3": 1.4e+19, "valence_top_at": "near k = (0.4, 0, −0.24)", "distance_to_the_next_valence_band_eV": 0.46}, "measured": ["Measured on PbS (halite, Fm-3m): electron mass 0.16 m_e.", "Measured on PbS (Fm-3m): electron mass 0.1 m_e.", "Measured on PbS (Fm-3m): electron mass 0.16 m_e (300 K, n-type, 1-17e17 cm-3, apparent Faraday mass assuming spherical energy surfaces, Faraday rotation).", "Measured on PbS (halite, Fm-3m): hole mass 0.1 m_e (density-of-states).", "Measured on PbS (Fm-3m): hole mass 0.1 m_e (approximate).", "Measured on PbS (Fm-3m): hole mass 0.1 m_e."], "ground_state": {"method": "r²SCAN+rVV10", "program": "dft", "energy_above_hull_meV_per_atom": 98, "magnetic_order": "none"}, "notes_on_the_results": {"notes": ["The remaining notes are on the crystal's structure and ground state.", "The crystal lies 98 meV per atom above another structure of this formula, a measured one (COD 9013402) in space group Fm-3m.", "Spin–orbit coupling narrows the gap in r²SCAN+rVV10 little, if at all. In our tests on such compounds of Pb, Bi or Po, that gap was typically 20 to 30% narrower than HSE06's, which may itself be too wide."]}, "run_times": {"this_property": ["r²SCAN+rVV10 single point with band energies, 6 runs (8 atoms, 96 k-points): from 5 s (bands at 64 k-points) to 22 s (bands at 268 k-points) on 16 vCPUs, summing to 70 s.", "r²SCAN+rVV10 single point with band energies (8 atoms, 96 k-points, bands at 1 k-point): 6 s on 4 vCPUs (Intel Xeon).", "BoltzTraP2, band interpolation and Boltzmann transport (8 atoms, 4 bands, 700 irreducible k-points): 29 s on 4 vCPUs (AMD EPYC).", "Together these used 21 vCPU-minutes."]}}